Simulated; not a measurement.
{"formula": "SrAg2IrCl8", "space_group": "P2/m", "property": "band gap", "method": {"name": "HSE06, without phonons or spin–orbit coupling", "program": "The DFT code, with its own PAW data", "known_error": "We have no test on such magnets, and in our tests on 44 magnetic insulators of 3d metals HSE06 missed the measured gap by 0.7 eV on average."}, "notes": ["In our tests on eight semiconductors of Ru or Ir, HSE06's gaps were 0.3 eV wider than measured on average, and r²SCAN's were the nearer in six.", "HSE06 with spin–orbit coupling isn't set up here for magnets.", "Spin–orbit coupling, which is left out, may change this gap.", "An atomic sphere holds only a third to three quarters of a 4d or 5d ion's spin.", "The remaining notes are on the crystal's structure and ground state.", "The ground state's two gaps alone don't show whether spin–orbit coupling has inverted the bands.", "Without a U, r²SCAN+rVV10 can turn an insulating oxide or halide with moments into a metal.", "r²SCAN+rVV10 can give a metal moments that are too large, or that the real one lacks, and can choose the wrong order."], "caution": "The crystal's structure or ground state is in some doubt; see the notes after the results.", "values": {"band_gap_eV": 0.29, "gap_type": null, "least_direct_gap_eV": null, "band_gap_with_spin_orbit_eV": null, "sizes_of_the_largest_moments_within_atomic_spheres_μB": {"Ir": 0.36, "Cl": 0.11}}, "structure": {"cell": {"a": 5.883, "b": 7.978, "c": 6.65, "beta": 112.46}, "sites": [["Ag", "2i", 0, 0.2477, 0], ["Sr", "1c", 0, 0, 0.5], ["Ir", "1f", 0, 0.5, 0.5], ["Cl", "2m", 0.2738, 0, 0.2222], ["Cl", "2n", 0.2162, 0.5, 0.2745], ["Cl", "4o", 0.264, 0.2959, 0.7258]], "relaxed_in": "r²SCAN+rVV10", "starting_structure": "a calculated one from the Alexandria database"}, "ground_state": {"method": "r²SCAN+rVV10", "program": "dft", "energy_above_hull_meV_per_atom": 41, "band_gap_eV": 0.0, "band_gap_with_spin_orbit_eV": 0.05, "magnetic_order": "antiferromagnetic", "kind_of_order_is_decided_in_this_method": false}, "notes_on_the_results": {"notes": ["The band edges were sought over the whole zone, but the least direct gap wasn't.", "HSE06's state is the lowest that the DFT code found in a search among other orbitals, spin states and valences, in the ground state's cell and magnetic order.", "It lies 1.1 meV per atom below the state that HSE06 reaches without a search, which over the whole zone has no gap, or one under 0.05 eV.", "So the result hangs on a very small difference in energy.", "Its electrons have less symmetry than the structure, which wasn't relaxed in that state.", "A distortion would probably widen the gap.", "The search can miss a lower state, and doesn't try orders of the charges or orbitals that need a larger cell.", "The gap is from a k-mesh of 36 points, and is 2% wider on one of 96.", "The remaining notes are on the crystal's structure and ground state.", "The magnetic order is undecided, since the lowest states are too close to rank with confidence.", "The ground state's Fermi level lies about 0.2 eV below a gap of about 2.1 eV, with 2 holes between them for every 24 atoms."]}, "run_times": {"this_property": ["HSE06 single point (24 atoms, 36 k-points, spin-polarised): 1.8 min on 16 vCPUs (Intel Xeon).", "HSE06 search for a lower state of the electrons (24 atoms, 36 k-points, spin-polarised): 15 min on 16 vCPUs (Intel Xeon).", "HSE06 single point with a search for the band edges (24 atoms, 36 k-points, spin-polarised): 1.9 min on 16 vCPUs (Intel Xeon).", "HSE06 single point with a search for the band edges, on a denser k-mesh (24 atoms, 96 k-points, spin-polarised): 4.8 min on 16 vCPUs (Intel Xeon).", "HSE06 single point, repeated for the band edges of the state without a search (24 atoms, 36 k-points, spin-polarised): 92 s on 16 vCPUs (Intel Xeon).", "HSE06 single point for the band edges of the state without a search (24 atoms, 36 k-points, spin-polarised): 1.9 min on 16 vCPUs (Intel Xeon).", "Together these used 7.3 vCPU-hours."]}}